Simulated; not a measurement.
{"fragment": "Br", "formula": "Br", "covered_by": "Br*, 12 in the cell, or 7.9 a nm²", "face": "TaSi₂(10-12)", "about": "Part of a network of reactions for the thermal atomic layer deposition of TaSi2 on itself. The slab was cut from the crystal at rev-vdW-DF2's lattice (a = 4.800, c = 6.586 Å), and is 7.6 Å thick, with its lowest 52% of atoms held and Si outermost. In rev-vdW-DF2 it had the lowest surface energy of 24 endings of 6 low-index faces that aren't polar, each in its smallest cell, at chemical potentials midway between those of the film's equilibria with its two neighbouring solids. In rev-vdW-DF2's tests of this slab with Cl, CO and an adatom, a finer k-mesh than the energies' moved an energy of adsorption by up to 0.009 eV (0.6%), a wider cell (where the site was the same) by 0.01 eV (0.7%), and more held layers by 0.06 eV (3.8%), where the percentages are of those energies' mean size.", "method": "Plane-wave PAW DFT in our DFT code. rev-vdW-DF2 made the structures and vibrations, from starts that learned potentials proposed, and r²SCAN+rVV10, optB88-vdW and RPBE are single points on those structures. optB88-vdW is close kin to rev-vdW-DF2, so their agreement shows little. RPBE has no dispersion, so it binds large fragments too weakly, to the slab and to each other. A star marks what is adsorbed. Energies are electronic, with no zero-point energy unless they say so. PET-MAD ran with D3 dispersion. The slab is Ta27Si60, with its lowest 45 atoms held, in a cell of 1.53 nm² by 22.5 Å, with a dipole correction. Its k-mesh is 2×2 shifted for structures and 3×3 shifted for energies, which are extrapolated from a Gaussian smearing of 0.2 eV. Each energy had a search for lower electronic states. rev-vdW-DF2's also tested for a magnet, and the other methods have spin only where it found one. In a bond or a structure the slab's atoms are marked (s) and the layer's (l), and z is from the slab's highest atom under the layer alone. Atoms count as bonded within 1.22 times the sum of their covalent radii plus 0.1 Å, and hollows of different stacking aren't told apart. Wavenumbers are with the slab held still, so by the reduced mass the stretch of a bond to one of its atoms is too low, by up to about half where that atom is much the lighter. The layer is held still too, so the stretch of a heavy atom's bond to one of its light atoms can be several times too low. The layer's copies are spectators, and whatever the equation names is added to them. Every structure has that same count, which stay whole on the slab but are arranged anew, and its energy is taken against the layer alone, as its own search arranged it, which needn't be the lowest way. What is added can squeeze the spectators into the rest of a small cell, which can cost more than on a wide face at this coverage. Only a metal atom that is added, bare or in a complex, may bond to spectators, and not if one of its ligands is their like. Any other bond to one counts as another species, and so as another step. Whether such a layer would form, or last at a process's temperature, isn't tested here.", "the_layer_alone_in_rev-vdW-DF2": {"copies_by_their_bonds": {"Br to 1 Si and 1 Ta": 6, "Br to 1 Si": 5, "Br to 1 Ta": 1}, "it_rebuilds_the_face": "It moves atoms of the slab by up to about 1.4 Å."}, "known_errors": ["Against 9 binding energies of H, O and small molecules on Ru, Rh and Ir, derived from measurements, the mean absolute error was 0.33 eV (29% of the mean size) in rev-vdW-DF2, 0.49 (43%) in r²SCAN+rVV10, 0.33 (29%) in optB88-vdW and 0.29 (25%) in RPBE. In rev-vdW-DF2, all of them were too strong. RPBE's error is mostly that of NH₃ and two alkanes, which it binds too weakly or not at all. In rev-vdW-DF2, 7 differences between them of over 0.2 eV (0.61 on average) were 25% off, and 100% had the right sign. So rev-vdW-DF2 missed our pass mark (0.2 eV and 25%, with differences under 50% off and 85% right in sign). Trends between faces are barely tested. No measured case had a halogen, a precursor or a large ligand, or was on Mo or a compound.", "That check is of clean faces. Among spectators only two values were checked, water's binding among O on Ru and CO's barrier to burning among O on Rh (with 0.44 of a layer, against the measured 0.5), and the mean absolute error was 0.18 eV (20% of the mean size) in rev-vdW-DF2, 0.33 (37%) in r²SCAN+rVV10, 0.18 (21%) in optB88-vdW and 0.27 (30%) in RPBE. These are too few for a pass.", "A lower arrangement may exist. A fragment that is no step's reactant has seldom had such a start.", "Of 161 random states and tops on covered faces, a search twice as long from another seed found one lower by over 0.1 eV for 29 (18%), by 1.12 eV at most, and only a higher one for 25. It found one for 1 of the 2 that had none.", "In 14 random cases with no spin in the narrower cells, VASP's r²SCAN+rVV10 gave the saddles' heights over their two ends within 0.008 eV of this program's on average (1.0% of their mean size), and 0.04 eV at worst."], "search": "The learned potential PET-MAD relaxed 118 starts, and then 64 changes to the lowest. Some were set aside, as one of the slab's atoms left its site (8 starts); it bonded to a spectator (2 starts). Another learned potential relaxed the lowest again. DFT relaxed 4 of the proposed structures.", "reaction": "Br(g) → Br*", "its_energy_eV": {"covered": {"rev-vdW-DF2": -1.67, "r²SCAN+rVV10": -1.68, "optB88-vdW": -1.63, "RPBE": -0.75, "range": "0.93 eV, 65% of their mean size (0.05 eV without RPBE)", "signs": "agree"}, "clean": {"rev-vdW-DF2": -3.16, "r²SCAN+rVV10": -3.28, "optB88-vdW": -3.12, "RPBE": -2.62}}, "rise_from_the_clean_face_eV": {"rev-vdW-DF2": 1.49, "r²SCAN+rVV10": 1.6, "optB88-vdW": 1.49, "RPBE": 1.88, "range": "0.39 eV, 24% of their mean size (0.11 eV without RPBE)", "signs": "agree"}, "in_rev-vdW-DF2": {"bonded": "Br to 1 Si and 1 Ta", "bonded_on_the_clean_face": "Br to 1 Si and 1 Ta", "bonds_to_the_slab_Å": {"Br1–Si(s)": [2.32], "Br1–Ta(s)": [2.85]}, "bader_charge_e": -0.55, "work_function_eV": {"the_layer_alone": 5.26, "with_it": 5.1}, "wavenumbers_cm-1": "83 99 188", "to_the_nearest_spectators_Å": ["Br1–Br(l) 3.27", "Br1–Br(l) 3.45", "Br1–Br(l) 3.91"], "structure_Å": "Br1 0.00 0.00 1.02; Ta(s) 0.24 -1.42 -1.43; Si(s) 0.98 1.15 -0.74; Br(l) -2.08 -2.41 1.76; Br(l) 3.42 0.50 1.06; Br(l) 2.72 -2.57 2.15"}, "doubts": ["Some of these results are doubtful; see the notes after them."], "notes_on_the_results": {"doubts": ["Br*, with the layer, moves an atom of the slab by about 1.46 Å, so it doesn't simply lie on the face as that was cut.", "In rev-vdW-DF2 3 of 4 starts of Br* didn't stay as they were. The lowest of those moved an atom of the surface by 2.0 Å, 0.56 eV below the given state, which may be short-lived."]}, "run_times": ["a search for a fragment's layers with the learned potential PET-MAD (109 atoms): 3,110 s on 16 vCPUs (AMD EPYC).", "anneals by molecular dynamics, and relaxations with a learned potential, and not DFT (99 atoms): 97 s on one shared H100.", "relaxations with a learned potential, and not DFT, 2 runs (99 to 100 atoms): 2 s each on one shared H100.", "rev-vdW-DF2 relaxation of a slab in our DFT code, 9 runs (99 to 100 atoms): 112 to 315 s each on 16 vCPUs (AMD EPYC, Intel Xeon).", "rev-vdW-DF2 single point on a slab in our DFT code, with a search for lower electronic states, 4 runs (99 to 100 atoms): 33 to 465 s each on 16 vCPUs (AMD EPYC, Intel Xeon).", "a search for a fragment's poses with the learned potential PET-MAD (88 atoms): 83 s on 16 vCPUs (AMD EPYC).", "a search for a fragment's poses among spectators with the learned potential PET-MAD (100 atoms): 484 s on 16 vCPUs (AMD EPYC).", "r²SCAN+rVV10 single point on a slab in our DFT code, with a search for lower electronic states, 2 runs (99 to 100 atoms): 219 to 283 s each on 16 vCPUs (AMD EPYC, Intel Xeon).", "optB88-vdW single point on a slab in our DFT code, with a search for lower electronic states, 2 runs (99 to 100 atoms): 57 to 71 s each on 16 vCPUs (AMD EPYC).", "RPBE single point on a slab in our DFT code, with a search for lower electronic states, 2 runs (99 to 100 atoms): 74 to 158 s each on 16 vCPUs (AMD EPYC, Intel Xeon).", "rev-vdW-DF2 force constants of an adsorbate by finite differences in our DFT code (100 atoms): 126 s on 16 vCPUs (AMD EPYC)."]}